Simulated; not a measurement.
{"material": "amorphous As₁₁Te₈₉", "family": "selector and phase-change alloys", "design": {"base": "Te", "second": "As", "second_percent": 11, "third": null, "third_percent": 0, "fourth": null, "fourth_percent": 0}, "nominal_atomic_percent": {"As": 11.0, "Te": 89.0}, "method": "One cell of this glass, which learned potentials quenched from the melt and DFT then relaxed. One cell's values scatter about the glass's. The melts were cooled under a load, which was chosen to bring six trial glasses near their measured densities. So fast a quench leaves more disorder than a real glass has, and the composition may really crystallise or unmix. VASP then calculated the cells in r²SCAN+rVV10 at one k-point, without spin. A cell counts as relaxed if no force is over 0.15 eV/Å. A learned potential proposes how the ions follow a strain or a field, and directions in which it slides are pinned. That can leave one cell's modulus a fifth too high. The moduli are Voigt's averages, an upper bound. Neighbours are counted within 0.4 Å of the sum of their covalent radii but not across four-membered rings, and their means are over the atoms. The mean bond length averages each kind of bond's median. The formation energy is from the elements' crystals and molecules, whose runs had their own cutoff and k-meshes, with no correction. The electrons' responses are plain r²SCAN's. The spectrum is of independent electrons on a finer mesh, with the empty bands raised by HSE06's shift. Tauc's line is fitted where α is 100,000 to 400,000 per cm. The index is at 1550 nm, from that spectrum alone. The index leaves out the defects' absorption, below the Tauc gap or under 0.25 eV in r²SCAN. A nearly gapless cell's index can be a fifth from the others'.", "check_against_measurements": {"summary": "Against measurements on chalcogenide films and glasses, this method's mean error, and its root-mean-square error in a change, were: density 3% low and 4% (32 cases, and 1 with no value); Young's modulus 14% low and 20% (32 cases); index 7% high and 11% (18 cases); dielectric constant κ 4% high and 24% (8 cases, and 2 with no value); Tauc gap 22% low and 29% (27 cases). Over amorphous materials of all sorts, they were 1% high and 2% for 50 bond lengths, and 1% high and 13% for 53 coordination numbers. Between like materials the Tauc gap did no better than predicting no change. There were too few cases to judge dielectric constant κ. No formation energy or thermal conductivity was compared.", "properties": {"density": {"bar": "met", "least_change_taken_as_resolved": "10%"}, "Young's modulus": {"bar": "missed, with an error in a change of 20%, against a bar of 13% and 44% for predicting no change", "least_change_taken_as_resolved": "22%"}, "refractive index": {"bar": "missed, with an error in a change of 11%, against a bar of 3.5% and 22% for predicting no change", "least_change_taken_as_resolved": "13%"}, "mean bond length": {"bar": "missed, with an error in a change of 2.7% among films, against a bar of 2% and 22% for predicting no change", "least_change_taken_as_resolved": "4%"}, "mean coordination number": {"bar": "missed, with an error in a change of 13% (15% among films), against a bar of 10% and 69% for predicting no change", "least_change_taken_as_resolved": "17%"}}, "failed": {"Tauc gap, between like materials": "an error in a change of 29%, against a bar of 9% and 24% for predicting no change"}}, "atoms_in_the_cell": {"As": 12, "Te": 91}, "density_g_per_cm3": 5.684, "youngs_modulus_gpa": 18.031, "mean_coordination": 2.33, "mean_bond_length_angstrom": 2.797, "formation_energy_ev_per_atom": 0.13, "bulk_modulus_gpa": 16.473, "shear_modulus_gpa": 6.843, "failures": [], "structure_from_the_learned_potential": {"cubic_cell_side_angstrom": 15.163, "positions_angstrom": {"As": [[4.801, 8.269, 9.411], [5.088, 0.373, 6.815], [14.121, 2.746, 6.83], [12.186, 13.385, 5.236], [14.471, 8.099, 8.706], [9.945, 14.294, 7.417], [14.433, 5.534, 12.632], [2.515, 6.905, 4.208], [13.754, 13.685, 1.315], [9.018, 8.24, 6.097], [3.268, 10.547, 13.16], [11.145, 1.769, 0.605]], "Te": [[6.709, 0.753, 4.735], [8.145, 3.774, 2.843], [3.539, 3.392, 8.981], [0.775, 4.22, 5.642], [1.454, 9.193, 5.037], [5.75, 5.601, 12.375], [7.376, 9.994, 7.262], [12.127, 14.862, 9.146], [9.782, 0.497, 12.39], [13.954, 5.876, 4.059], [2.402, 3.887, 2.737], [4.515, 12.899, 6.801], [11.995, 11.019, 14.054], [5.196, 9.346, 5.625], [14.431, 0.553, 5.358], [1.224, 11.531, 14.482], [11.173, 5.815, 11.293], [4.372, 5.096, 1.209], [13.926, 4.632, 1.589], [11.893, 2.465, 9.712], [8.316, 13.556, 4.898], [7.859, 14.297, 13.902], [1.712, 10.499, 2.493], [8.325, 11.099, 0.844], [1.687, 7.519, 7.745], [5.161, 1.243, 1.437], [6.136, 9.557, 11.237], [5.108, 13.162, 0.611], [3.527, 0.768, 9.866], [2.5, 7.856, 13.506], [14.789, 11.807, 7.084], [6.98, 9.932, 3.206], [0.161, 4.582, 10.323], [0.854, 2.368, 15.073], [1.962, 14.196, 13.77], [6.39, 12.852, 8.934], [9.343, 9.007, 14.557], [4.72, 6.55, 5.738], [14.882, 11.6, 11.688], [12.403, 2.857, 13.731], [4.049, 12.037, 11.052], [10.77, 5.531, 14.091], [9.533, 3.149, 8.474], [7.876, 7.318, 2.797], [5.069, 2.317, 14.001], [8.399, 2.793, 11.678], [5.438, 10.622, 14.688], [10.054, 1.887, 6.069], [10.812, 8.182, 8.029], [10.604, 14.833, 3.575], [7.98, 1.374, 1.428], [13.424, 0.112, 13.377], [10.934, 4.104, 1.956], [13.173, 8.77, 6.491], [2.725, 9.872, 9.089], [3.752, 7.755, 2.022], [0.814, 8.007, 1.07], [11.245, 12.776, 11.919], [3.467, 6.581, 11.032], [7.099, 5.803, 9.71], [14.137, 12.492, 3.64], [10.579, 11.264, 5.106], [8.479, 8.019, 10.641], [12.151, 3.605, 5.286], [1.53, 13.474, 10.721], [1.584, 5.147, 13.831], [13.167, 11.755, 9.368], [11.261, 12.814, 0.975], [4.388, 3.514, 4.839], [1.984, 1.843, 12.489], [7.87, 5.991, 6.722], [7.198, 7.261, 0.136], [12.009, 8.459, 11.463], [12.119, 9.297, 2.714], [13.226, 8.406, 0.316], [9.992, 11.568, 8.068], [5.854, 3.274, 7.559], [5.664, 0.0, 12.486], [2.452, 12.986, 3.943], [5.148, 12.776, 3.381], [14.733, 0.87, 11.113], [1.857, 0.088, 1.255], [0.792, 14.431, 7.278], [9.027, 11.522, 10.9], [13.178, 0.981, 2.183], [14.736, 8.148, 12.246], [2.931, 1.176, 5.519], [8.216, 4.217, 13.994], [13.465, 5.649, 8.631], [7.816, 0.065, 8.749], [11.141, 6.929, 3.676]]}}, "structure_relaxed_by_dft": {"cubic_cell_side_angstrom": 15.404, "positions_angstrom": {"As": [[4.897, 8.226, 9.573], [5.122, 0.427, 7.056], [14.456, 2.803, 6.83], [12.422, 13.515, 5.328], [14.715, 8.125, 8.843], [9.628, 14.303, 7.833], [14.568, 5.545, 12.873], [2.584, 7.129, 4.141], [13.743, 13.91, 1.269], [9.103, 8.216, 6.403], [3.144, 10.685, 13.711], [11.265, 1.853, 0.561]], "Te": [[7.009, 0.779, 5.239], [7.999, 3.867, 2.523], [3.349, 3.349, 9.169], [0.76, 4.308, 5.482], [1.466, 9.39, 5.044], [5.562, 5.567, 12.668], [7.417, 10.079, 7.394], [12.452, 15.176, 9.226], [10.031, 0.7, 12.173], [14.493, 6.054, 3.944], [3.125, 4.105, 2.59], [4.38, 13.224, 6.816], [12.229, 11.463, 14.234], [5.417, 9.521, 5.564], [14.72, 0.594, 5.37], [1.237, 11.957, 14.878], [11.034, 5.863, 11.529], [5.068, 5.702, 1.481], [14.024, 4.753, 1.6], [12.14, 2.533, 9.824], [8.503, 13.741, 5.39], [8.299, 14.683, 13.882], [1.793, 10.835, 2.463], [8.43, 11.291, 0.603], [1.662, 7.709, 7.683], [5.428, 1.104, 1.547], [6.181, 9.625, 11.395], [5.465, 13.449, 0.395], [3.528, 0.729, 10.106], [2.333, 8.05, 13.858], [14.827, 11.978, 7.086], [7.132, 10.266, 3.212], [0.191, 4.664, 10.605], [0.254, 2.241, 14.8], [2.082, 14.466, 13.655], [6.039, 12.744, 8.999], [9.859, 9.2, 14.888], [4.715, 6.725, 5.74], [15.353, 11.399, 11.417], [12.45, 2.964, 13.847], [4.026, 11.971, 11.319], [10.82, 5.379, 14.379], [9.805, 3.377, 8.573], [8.432, 7.679, 3.135], [5.346, 2.432, 14.431], [8.494, 2.994, 11.725], [5.702, 10.799, 14.851], [10.354, 2.087, 6.169], [10.911, 8.379, 8.352], [10.737, 15.047, 3.773], [8.183, 1.213, 1.758], [13.711, 0.114, 13.441], [11.114, 4.19, 1.957], [13.266, 8.887, 6.771], [2.856, 9.885, 9.135], [3.891, 8.203, 2.108], [0.888, 8.284, 1.02], [11.358, 13.022, 12.052], [3.444, 6.71, 11.239], [7.032, 5.779, 10.063], [14.257, 12.656, 3.564], [10.807, 11.431, 5.418], [8.541, 7.871, 11.111], [12.414, 3.714, 5.407], [1.646, 13.554, 10.678], [1.356, 5.088, 14.228], [13.353, 12.002, 9.583], [11.262, 13.096, 0.919], [4.662, 3.638, 5.026], [1.974, 1.786, 12.401], [7.827, 6.066, 7.053], [7.999, 7.289, 0.427], [12.057, 8.433, 11.775], [12.647, 9.413, 2.864], [13.533, 8.721, 0.313], [10.07, 11.679, 8.486], [5.822, 3.287, 8.011], [5.927, 0.142, 12.869], [2.671, 13.325, 3.663], [5.379, 13.081, 3.179], [14.722, 0.556, 10.899], [1.715, 0.283, 0.809], [0.758, 14.499, 7.214], [9.06, 11.696, 11.225], [13.147, 0.934, 2.248], [14.821, 8.197, 12.602], [3.095, 1.341, 5.526], [8.181, 3.871, 14.326], [13.78, 5.649, 8.803], [7.561, 15.149, 9.154], [11.333, 7.129, 3.686]]}}, "run_times": ["melt and quench on a learned NEP in LAMMPS, and an anneal on PET-MAD-S 1.6, 6 runs (97 to 104 atoms): 796 to 1,253 s each on 4 vCPUs (AMD EPYC).", "r²SCAN+rVV10 relaxation in VASP, 6 runs (97 to 104 atoms): 1,083 to 4,008 s each on 16 vCPUs (AMD EPYC, Intel Xeon).", "a step, with no result, 4 runs: 80 to 120 s each on 16 vCPUs (AMD EPYC, Intel Xeon).", "r²SCAN+rVV10 elastic constants in VASP, 6 runs (97 to 104 atoms): 1,215 to 1,964 s each on 16 vCPUs (AMD EPYC, Intel Xeon).", "HSE06 levels in VASP, 4 runs (97 to 104 atoms): 205 to 303 s each on 16 vCPUs (AMD EPYC, Intel Xeon).", "r²SCAN optical spectrum in VASP, 4 runs (97 to 104 atoms): 552 to 1,107 s each on 16 vCPUs (AMD EPYC, Intel Xeon)."]}